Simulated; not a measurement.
{"formula": "Ca3SbBO3", "space_group": "P6_3/mmc", "property": "point defect", "of": {"defect": "Si on B's site"}, "method": {"name": "r²SCAN supercell at one k-point, searched from several starting structures in PBEsol, corrected for its size, and set against HSE06's band edges", "program": "VASP 6.6.1, with our DFT code for the band edges and the permittivity, and pydefect 0.10.1 for the correction"}, "notes": ["Charges from +1 to −1 were calculated, in a supercell of 64 atoms whose images lie 10.3 Å apart. There, at one mean-value k-point, away from Γ, VASP relaxed eight defect structures with PBEsol, and then, with r²SCAN, the best at each charge that the defect held. A relaxation stops, often at its first step in the second functional, once it is predicted to gain under 4 meV more in the first or 8 meV in the second, and that gain is counted. One that runs out of steps may have up to 50 meV left. The size correction (after Kumagai and Oba) uses a static permittivity of 10.0 to 13.8 by axis.", "O₂ is taken as no richer than at 1000 K and 1 bar, and all else is at 0 K.", "The remaining notes are on the crystal's structure and ground state.", "The gap in r²SCAN is typically 20 to 30% too narrow, by our tests.", "With spin–orbit coupling a gap in r²SCAN is usually too narrow, so it needn't be nearer the real one than the gap without."], "caution": "Some of these results are doubtful; see the notes after them.", "values": {"host_band_gap_eV": 2.89, "stable_charges": [1, 0, -1], "transition_levels": [{"charges": "+1/0", "above_valence_band_eV": 0.77, "below_conduction_band_eV": 2.12}, {"charges": "0/-1", "above_valence_band_eV": 1.52, "below_conduction_band_eV": 1.37}], "formation_energy_with_fermi_level_at_valence_band_top_eV": {"+1": 0.86, "0": 1.63, "-1": 3.15}, "formation_energy_with_fermi_level_in_mid_gap_eV": 1.63, "growth_for_these_energies": {"favours_the_defect": "most", "chemical_potentials_from_elements_at_0_K_eV": {"Si": -0.05, "B": -0.24}, "in_equilibrium_with": ["solid CaB₆ from the Materials Project", "solid Ca₄Sb₂O from the Materials Project", "solid Ca₅Sb₄ (structure by analogy)", "solid Ca₂SiO₄ from the Materials Project"]}, "unpaired_electrons": {"+1": 0, "0": 1, "-1": 0}, "capture_of_a_carrier": {"charge_before": -1, "captures": "hole", "zero_phonon_line_eV": 1.52, "relaxation_energy_eV": 0.67, "mean_phonon_energy_meV": 59, "huang_rhys_factor": 11.3, "classical_barrier_to_nonradiative_capture_eV": 0.27, "emission_peak_if_radiative_eV": 0.85, "emission_width_at_300_K_eV": 0.52}}, "structure": {"cell": {"a": 5.132, "c": 12.781}, "sites": [["Ca", "2b", 0, 0, 0.25], ["Ca", "4f", "1/3", "2/3", 0.6135], ["Sb", "2a", 0, 0, 0], ["B", "2c", "1/3", "2/3", 0.25], ["O", "6h", 0.4879, 0.9758, 0.25]], "relaxed_in": "r²SCAN", "starting_structure": "a calculated one, made by putting other elements into a structure from the Materials Project or the Crystallography Open Database and relaxing it with the learned potential PET-OMat"}, "ground_state": {"method": "r²SCAN", "program": "our DFT code", "energy_above_hull_meV_per_atom": 0, "magnetic_order": "none"}, "notes_on_the_results": {"notes": ["Aligned by the mean electrostatic potential, HSE06's valence-band top lies 0.21 eV below r²SCAN's, and its conduction-band bottom 0.16 eV above r²SCAN's, whose gap is 2.53 eV with the supercell's settings. These values leave out spin–orbit coupling, which narrows the ground state's gap by 0.16 eV. Unless it is said below, a deep level stays put while those edges move, so its depth changes by that edge's shift.", "At a charge of +1, it has 3 O at 1.55 Å, where B had 3 O at 1.37 Å. At a charge of 0, with one unpaired electron and 42% of the atoms' spin on one Si, it has 3 O at 1.62 Å, where B had 3 O at 1.37 Å, and lies 0.6 Å off the site. At a charge of −1, it has 3 O at 1.67 Å, where B had 3 O at 1.37 Å, and lies 0.8 Å off the site.", "At a charge of −1 the defect can capture a hole from the valence-band top, which frees 1.52 eV. The atoms then move, by 2.4 amu^½ Å in mass-weighted distance, and give 0.67 eV to phonons, so the emission peaks at 0.85 eV. Of that relaxation, 0.18 eV is the correction for the cell's size, mostly for the ions' polarisation beyond it. The motion and its forces are only those within the cell. By the forces that set off that motion, the phonons' mean energy is 59 meV, and so the Huang–Rhys factor is 11. That makes the band 0.47 eV wide at half its height in the cold, and 0.52 eV at 300 K. The two states' parabolas cross 0.27 eV up, which is the classical barrier to capture without light. Any error in HSE06's gap passes into these energies. Stiff modes rule the phonons' mean energy, so the Huang–Rhys factor is a lower bound. The hole is taken from its band's edge, though by this method it first traps itself in this crystal, by perhaps 0.22 eV, which would lower the zero-phonon line by as much. In our tests in GaN, this method's emission peaks were 0.15 to 0.9 eV too low.", "Only the nearest neighbours are listed, so longer bonds may be left out. HSE06 often makes so wide a gap too narrow, by a few tenths of an eV or, in the widest, by over 2 eV, so levels may lie further from one edge or both than is given, and one just inside the true gap may be missed. The edges' error also passes into the formation energies of charged states, and of those with a shallow or localised carrier."], "on_the_method": {"known_error": "Twenty donors' levels were 0.15 eV from measured ones on average, but the seven deeper than 0.1 eV were 0.4 off and the worst 1.4; formation energies were 0.5 eV off for Schottky and Frenkel pairs, nearly all in halides, and a like calculation of neutral oxygen vacancies was 0.8 eV off."}}, "run_times": {"this_property": ["Our DFT code, r²SCAN single point (16 atoms, 50 k-points): 10 s on 4 vCPUs (Intel Xeon).", "Our DFT code, HSE06 single point with band energies (16 atoms, 50 k-points, bands at 1 k-point): 49 s on 16 vCPUs (Intel Xeon).", "Our DFT code, r²SCAN single point with band energies (16 atoms, 108 k-points, bands at 4 k-points): 16 s on 4 vCPUs (Intel Xeon).", "Our DFT code, r²SCAN DFPT Γ-point phonons, permittivity and Born charges with their ground state (16 atoms, 81 k-points, further k-points of its own for the field's response): 46 s on 16 vCPUs (AMD EPYC).", "pydefect, finite-size charge corrections, 8 runs: 2 to 4 s each on 4 vCPUs (Intel Xeon), summing to 23 s.", "Its runs, timed or not, include those on the perfect crystal, and any on an element, but not those behind its hull of competing phases."]}}